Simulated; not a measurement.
{"formula": "SrTeSe2", "space_group": "Pm", "property": "point defect", "of": {"defect": "S on Se's site", "site": ["Se", "2c", 0.5133, 0.2546, 0.1405]}, "method": {"name": "r²SCAN+rVV10 supercell at one k-point, searched from several starting structures in PBEsol, corrected for its size, and set against HSE06's band edges", "program": "VASP 6.6.1, with our DFT code for the band edges and the permittivity, and pydefect 0.10.1 for the correction"}, "notes": ["Charges from +2 to −2 were calculated, in a supercell of 48 atoms whose images lie 11.5 Å apart. There, at one mean-value k-point, away from Γ, VASP relaxed 18 defect structures with PBEsol, and then, with r²SCAN+rVV10, the best at each charge that the defect held. A relaxation stops, often at its first step in the second functional, once it is predicted to gain under 4 meV more in the first or 8 meV in the second, and that gain is counted. One that runs out of steps may have up to 50 meV left. The size correction (after Kumagai and Oba) uses a static permittivity of 9 to 41 by axis. Of two sites it is on the one that is lowest at a charge of 0, by 0.08 eV in PBEsol. Its other charges were started only there, and on another site its levels may differ.", "An electron that might trap itself beside it wasn't sought. Only the nearest neighbours are listed, so longer bonds may be left out.", "The remaining notes are on the crystal's structure and ground state.", "Without spin–orbit coupling, a narrow gap in r²SCAN+rVV10 of a compound of Sb, Te, Hg or Tl can be too wide as well as too narrow.", "With spin–orbit coupling a gap in r²SCAN+rVV10 is usually too narrow, so it needn't be nearer the real one than the gap without."], "caution": "Some of these results are doubtful; see the notes after them.", "values": {"host_band_gap_eV": 0.94, "stable_charges": [0], "transition_levels": [], "formation_energy_with_fermi_level_at_valence_band_top_eV": {"0": 0.13}, "formation_energy_with_fermi_level_in_mid_gap_eV": 0.13, "growth_for_these_energies": {"favours_the_defect": "most", "chemical_potentials_from_elements_at_0_K_eV": {"S": -0.3, "Se": -0.09}, "in_equilibrium_with": ["the phases into which the crystal would decompose, in its place", "solid SrSe from the Materials Project", "solid SrS from the Materials Project"]}}, "structure": {"cell": {"a": 4.434, "b": 7.746, "c": 7.077, "beta": 92.34}, "sites": [["Sr", "1a", 0, 0, 0], ["Sr", "1b", 0.0126, 0.5, 0.3013], ["Te", "1a", 0.2559, 0, 0.4734], ["Te", "1b", 0.3258, 0.5, 0.8731], ["Se", "2c", -0.0094, 0.25, 0.6492], ["Se", "2c", 0.5133, 0.2546, 0.1405]], "relaxed_in": "r²SCAN+rVV10", "starting_structure": "a calculated one from the Alexandria database"}, "ground_state": {"method": "r²SCAN+rVV10", "program": "our DFT code", "energy_above_hull_meV_per_atom": 56, "magnetic_order": "none"}, "notes_on_the_results": {"notes": ["Aligned by the mean electrostatic potential, HSE06's valence-band top lies 0.21 eV below r²SCAN+rVV10's, and its conduction-band bottom 0.14 eV above r²SCAN+rVV10's, whose gap is 0.59 eV with the supercell's settings. These values leave out spin–orbit coupling, which narrows the ground state's gap by 0.12 eV. Unless it is said below, a deep level stays put while those edges move, so its depth changes by that edge's shift.", "The defect is neutral at every Fermi level, with no level in the gap.", "At a charge of 0, it has 2 Te at 2.69 to 3.39 Å and 4 Sr at 3.02 to 3.11 Å, where Se had 2 Te at 2.79 to 3.31 Å and 4 Sr at 3.10 to 3.17 Å.", "These energies put the crystal 56 meV per atom above its competing phases of other formulas, so it is taken as level with them, which narrows the chemical potentials' range or fixes them.", "With the Fermi level at the valence-band top, the formation energy is 1.76 eV at a charge of +2. By these runs that charge is never stable, and in a larger cell the defect may not keep it.", "No growth is in equilibrium with so unstable a crystal. Its own atoms' chemical potentials are on average 0.06 eV higher than those that are used, and one element's may be many times that, which would shift the formation energies, but not the levels."], "on_the_method": {"known_error": "This sort of defect wasn't checked systematically, but donors' levels deeper than 0.1 eV were 0.4 eV from measured ones on average, and anion vacancies' 0.6 eV; formation energies were 0.5 eV off for Schottky and Frenkel pairs, nearly all in halides, and a like calculation of neutral oxygen vacancies was 0.8 eV off."}}, "run_times": {"this_property": ["Our DFT code, r²SCAN single point, 2 runs (8 atoms): 14 s (45 k-points) and 21 s (168 k-points) on 4 vCPUs (AMD EPYC).", "Our DFT code, r²SCAN single point with band energies (8 atoms, 90 k-points, bands at 176 k-points): 17 s on 16 vCPUs (AMD EPYC).", "Our DFT code, r²SCAN single point with band energies, 2 runs (8 atoms, 90 k-points): 19 s (bands at 20 k-points) and 25 s (bands at 30 k-points) on 4 vCPUs (AMD EPYC).", "Our DFT code, HSE06 single point with band energies (8 atoms, 72 k-points, bands at 4 k-points): 2.3 min on 16 vCPUs (AMD EPYC).", "Our DFT code, r²SCAN single point with band energies (8 atoms, 84 k-points, bands at 4 k-points): 17 s on 4 vCPUs (Intel Xeon).", "Our DFT code, r²SCAN DFPT Γ-point phonons, permittivity and Born charges with their ground state (8 atoms, 90 k-points, 420-point k-mesh for the density and further k-points of its own for the field's response): 90 s on 16 vCPUs (AMD EPYC).", "pydefect, finite-size charge corrections, 14 runs: 2 to 3 s each on 4 vCPUs (AMD EPYC), summing to 29 s.", "Its runs, timed or not, include those on the perfect crystal, and any on an element, but not those behind its hull of competing phases."]}}